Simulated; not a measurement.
{"formula": "Ta2CrCo3", "space_group": "R-3m", "property": "magnetic ground state among collinear orders", "method": {"name": "r²SCAN", "program": "dft", "known_error": "On metals of V to Ni other than oxides and halides in our tests, it told rightly whether a magnet has a net moment or is an antiferromagnet in 82 of 96, made strong magnets' net moments 14% too large on average, and gave moments to 13 of 22 that have no magnetic order. Its competing phases and elements may have used any of our builds. Put on one zero, their energies agreed within 0.13 meV per atom in nine of ten, but about one magnetic run in fifty ended in another state."}, "notes": ["The moments are spins alone, and a site's is that within a sphere whose radius is about 0.4 of its atom's shortest bond.", "The values with spin–orbit coupling rest on a further run, with no atom moved and the spins started along c. All the others leave it out.", "Moments that are too large can reverse the polarisation's sign, as they do in iron.", "r²SCAN puts the magnetic metals Cr, Fe and Co too low in energy beside many of their compounds, so one that has been made can seem unstable, most of all where that element is among its competing phases.", "In our tests r²SCAN made most magnetic metals' net moments too large, a few by over half. A weak moment can be several times too large, and even a large one may not be real."], "caution": "Some of these results are doubtful; see the notes after them.", "values": {"magnetic_order": "ferromagnetic", "kind_of_order_is_decided_in_this_method": true, "net_moment_μB_per_formula_unit": 5.39, "magnetisation_T": 0.8, "site_moments_μB": {"Ta": -0.12, "Cr": 1.61, "Co": 1.44}, "spin_polarisation_at_fermi_level_percent": -22, "with_spin_orbit": {"sizes_of_spin_moments_μB": {"Cr": 1.62, "Co": 1.41}, "net_spin_moment_μB_per_formula_unit": 5.28}, "without_it_on_the_same_k_points": {"sizes_of_spin_moments_μB": {"Cr": 1.61, "Co": 1.42}, "net_spin_moment_μB_per_formula_unit": 5.29}, "list_of_orders": [{"order": "parallel spins", "energy_meV_per_magnetic_atom": 0}, {"order": "spins opposed in 1/6 of the Co–Cr pairs at 2.40 Å, 1/3 of the Co–Co pairs at 2.41 Å and half at 4.17 Å", "energy_meV_per_magnetic_atom": 14.2}, {"order": "spins opposed in 1/3 of the Co–Cr pairs at 2.40 Å, 2/3 of the Co–Co pairs at 2.41 Å and 2/3 at 4.17 Å", "energy_meV_per_magnetic_atom": 30}, {"order": "Co opposed to Cr (spins opposed in all of the Co–Cr pairs at 2.40 Å, none of the Co–Co pairs at 2.41 Å and none at 4.17 Å)", "energy_meV_per_magnetic_atom": 47}]}, "structure": {"cell": {"a": 4.814, "c": 11.769}, "sites": [["Ta", "6c", 0, 0, 0.3738], ["Cr", "3a", 0, 0, 0], ["Co", "9d", 0.5, 0, 0.5]], "relaxed_in": "r²SCAN", "starting_structure": "a calculated one from the Alexandria database"}, "ground_state": {"method": "r²SCAN", "program": "dft", "energy_above_hull_meV_per_atom": 80}, "notes_on_the_results": {"notes": ["By their coarse meshes of k-points, the list's energies can be several meV off.", "The polarisation is averaged over about 0.1 eV, and is negative since it favours the minority spin.", "This is the lowest state found from 16 collinear starts. The list's distances and energies, per Cr or Co atom, are from rougher runs with fewer k-points, on the structure relaxed from parallel spins. With the two compared states relaxed and with the full k-points, the best other state lies 5.8 meV per Cr or Co atom higher. The list leaves out further states, from +40 up."]}}